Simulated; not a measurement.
{"formula": "BaYTe2", "space_group": "R3m", "property": "Bader charges", "method": {"name": "r²SCAN+rVV10, with Bader's analysis of the density", "program": "our DFT code", "known_error": "In our tests on over 100 crystals, our DFT code's and VASP's mean charges of an element differed by 0.01 e in the median, and by about 0.3 e at most, in perchlorates, where our DFT code's match a calculation with all the electrons."}, "notes": ["Sites are numbered by element in the order of the structure's list, and are given only where an element's atoms differ by 0.05 e or more.", "A Bader charge is not an oxidation state: in a salt it's usually smaller, and in an alloy it also counts how the atoms share the space.", "Our own script averages the atoms' charges, and gives any maximum of the density on a bond between two like atoms of a non-metal or metalloid to those atoms.", "Electrons between the atoms, as in an electride, count as an atom's unless the density has a maximum there.", "The values leave out spin–orbit coupling."], "caution": "The crystal's structure or ground state is in some doubt; see the notes after the results.", "values": {"mean_charges_e": {"Ba": 1.2, "Y": 1.74, "Te": -1.47}, "charges_of_unlike_sites_e": {"Te1": -1.51, "Te2": -1.43}, "mean_basin_volumes_Å3": {"Ba": 30.9, "Y": 17.4, "Te": 45.7}}, "structure": {"cell": {"a": 4.456, "c": 24.37}, "sites": [["Ba", "3a", 0, 0, 0], ["Y", "3a", 0, 0, 0.1721], ["Te", "3a", 0, 0, 0.575], ["Te", "3a", 0, 0, 0.7649]], "relaxed_in": "r²SCAN+rVV10", "starting_structure": "a calculated one from the Alexandria database"}, "ground_state": {"method": "r²SCAN+rVV10", "program": "our DFT code", "energy_above_hull_meV_per_atom": 74, "magnetic_order": "none"}, "notes_on_the_results": {"notes": ["The remaining notes are on the crystal's structure and ground state.", "Another structure of this formula, one from Alexandria in space group R-3m, lies 50 meV per atom below the crystal."]}, "run_times": {"this_property": ["Our DFT code, r²SCAN+rVV10 single point with Bader charges (4 atoms, 1,728 k-points): 41 s on 4 vCPUs (Intel Xeon)."]}}